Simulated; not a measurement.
{"formula": "Pb3TiO6", "space_group": "Cmc2_1", "property": "relaxed structure and formation energy", "method": {"name": "r²SCAN", "program": "dft", "known_error": "On layered and molecular crystals in our tests, it missed measured formation enthalpies by 0.09 eV per atom on average, and without dispersion forces made volumes 4% too large. Its competing phases and elements may have used one too. Put on one zero, their energies agreed within 0.13 meV per atom in nine of ten, but about one magnetic run in fifty ended in another state."}, "notes": ["The values with spin–orbit coupling rest on a further run, with no atom moved. All the others leave it out. In our tests on four compounds of Pb, formation energies lay 0.12 eV per atom below measured enthalpies on average without the coupling, and 0.03 below with it.", "The hull is built from a list of measured and predicted phases of these elements, in the same method. Most of those were relaxed by a learned potential and then loosely by DFT, which in a few left the potential's cell as it was.", "In our tests the cohesive energies of 22 transition metals missed by 0.4 eV per atom on average, and a compound carries its elements' errors in proportion.", "Without spin–orbit coupling, which lowers free atoms of Tl, Pb, Bi and Po, the cohesive energy is too high.", "A label such as Pb1 counts that element's sites, in the structure's order.", "The formation energy is relative to fcc Pb, ω-Ti (lower in r²SCAN than its usual form) and O₂ molecules.", "Our list of phases has no other structure of this formula, so none was compared.", "The gap in r²SCAN is typically 20 to 30% too narrow, by our tests."], "caution": "Some of these results are doubtful; see the notes after them.", "values": {"formation_energy_eV_per_atom": -1.719, "energy_above_hull_meV_per_atom": 105, "cohesive_energy_eV_per_atom": 4.74, "band_gap_eV": 1.37, "gap_is_direct": false, "least_direct_gap_eV": 1.54, "density_g_per_cm3": 8.21, "volume_Å3_per_atom": 15.48, "magnetic_order": "none", "formation_energy_with_spin_orbit_eV_per_atom": -1.631, "band_gap_with_spin_orbit_eV": 1.34, "least_direct_gap_with_spin_orbit_eV": 1.51, "dimensions_of_bonding": 1, "is_polar": true, "nearest_neighbours_Å": {"Ti–O": 1.74, "Pb–O": 2.16}, "neighbours": {"Pb1": "7 O at 2.16 to 2.42 Å", "Pb2": "6 O (3 at 2.35 to 2.45 and 3 at 2.75 to 2.89 Å) [1 more O at 3.08 Å]", "Ti": "4 O (1 at 1.74, 1 at 1.84 and 2 at 1.86 Å) [TiO₄ tetrahedron, angles 96 to 116°]", "O1": "1 Ti at 1.84 Å and 3 Pb (1 at 2.16 and 2 at 2.87 Å)", "O2": "1 Ti at 1.74 Å and 2 Pb at 2.89 Å", "O3": "4 Pb at 2.23 to 2.45 Å", "O4": "1 Ti at 1.86 Å and 3 Pb (1 at 2.35, 1 at 2.42 and 1 at 2.75 Å)"}, "shortest_distances_of_other_pairs_Å": {"Pb–Ti": 3.21, "Pb–Pb": 3.51}, "lowest_mixture_of_other_formulas": [{"formula": "PbTiO3", "space_group": "P4mm", "share_of_atoms": 0.5, "formation_energy_eV_per_atom": -2.544, "structure_is_from": "the Materials Project"}, {"formula": "Pb3O4", "space_group": "P4_2/mbc", "share_of_atoms": 0.35, "formation_energy_eV_per_atom": -1.166, "structure_is_from": "the Materials Project"}, {"formula": "PbO2", "space_group": "P4_2/mnm", "share_of_atoms": 0.15, "formation_energy_eV_per_atom": -0.964, "structure_is_from": "the Materials Project"}], "energy_above_that_mixture_meV_per_atom": 105}, "structure": {"cell": {"a": 9.422, "b": 12.106, "c": 5.428}, "sites": [["Pb", "4a", 0, 0.092, 0], ["Pb", "8b", 0.1904, 0.3976, 0.0466], ["Ti", "4a", 0, 0.2729, 0.5668], ["O", "4a", 0, 0.234, 0.2396], ["O", "4a", 0, 0.4166, 0.5878], ["O", "8b", 0.1464, 0.0172, 0.2752], ["O", "8b", 0.1466, 0.2148, 0.7567]], "relaxed_in": "r²SCAN", "before_relaxation": {"source": "a calculated one from the Alexandria database", "space_group": "Cmc2_1", "cell": {"a": 9.649, "b": 12.1, "c": 5.511}, "sites": [["Pb", "4a", 0, 0.093, 0], ["Pb", "8b", 0.1922, 0.3959, 0.0406], ["Ti", "4a", 0, 0.2762, 0.5673], ["O", "4a", 0, 0.2408, 0.2382], ["O", "4a", 0, 0.4211, 0.6007], ["O", "8b", 0.1455, 0.0177, 0.2722], ["O", "8b", 0.1457, 0.218, 0.7531]]}}, "notes_on_the_results": {"notes": ["A learned potential took the relaxation's first steps, and DFT finished it. Its relaxation looked for no distortion of lower symmetry, except any that an order of spins or orbitals brings. A separate calculation of its harmonic phonons, in the same method, gave an imaginary mode. That may mean that the crystal would distort at 0 K. These values are for the structure as given.", "Through its 7 O, Pb1 shares edges with 8 Pb and 1 Ti, and corners with 2 Pb and 1 Ti. Through its 6 O, Pb2 shares edges with 4 Pb, and corners with 5 Pb (Pb–O–Pb 100 to 130°) and 4 Ti. Through its 4 O, Ti shares an edge with 1 Pb, and corners with 9 Pb.", "The strongest bonds, judged by their lengths, form chains, and the shortest contact between those is Pb–O at 2.75 Å.", "No moments survive from a start with parallel spins.", "The band gap is indirect, from a point near k = (0, 0.26, 0.17) to the zone-boundary point k = (0, 1, 0). The least direct gap lies at a point near k = (0, 0.56, 0). Here k is in the reciprocal axes of the conventional cell."]}, "run_times": {"relaxation_and_ground_state": ["The learned potential PET-MAD, first guess at the structure, which DFT may not use (20 atoms): 11 s on 4 vCPUs (Intel Xeon).", "r²SCAN single point, 3 runs (20 atoms): from 12 s (24 k-points) to 31 s (120 k-points) on 4 vCPUs (AMD EPYC), summing to 70 s.", "r²SCAN relaxation (20 atoms, 32 k-points, 9 steps): 38 s on 4 vCPUs (AMD EPYC).", "r²SCAN single point with band energies (20 atoms, 32 k-points, bands at 57 k-points): 16 s on 16 vCPUs (AMD EPYC).", "r²SCAN single point with band energies, 2 runs (20 atoms, 32 k-points): 17 s (bands at 17 k-points) and 24 s (bands at 30 k-points) on 4 vCPUs (AMD EPYC).", "r²SCAN+SOC single point with band energies (20 atoms, 24 k-points, bands at 14 k-points): 26 s on 16 vCPUs (AMD EPYC).", "Together these used 22 vCPU-minutes."]}}